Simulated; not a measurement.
{"material": "amorphous Zr₃₉La₂₂Si₂₀Y₁₉ oxide", "nominal_atomic_percent": {"La": 7.87, "O": 64.22, "Si": 7.16, "Y": 6.8, "Zr": 13.95}, "how_its_cells_were_made": "The learned potential PET-MAD-S 1.6 cooled 6 melts of about 100 atoms (starting temperature 3600 to 4400 K) at 80 to 98 K/ps, with its pressure corrected to DFT's, to 45% of their starting temperature, and then to 300 K in a few ps. VASP, in r²SCAN+rVV10 without spin, then relaxed each glass's atoms and volume at 0 K. Springs kept the hot anions from pairing. So fast a quench leaves more disorder than a real glass has, and the composition may really crystallise or unmix.", "cell": "Number 6 of 6. One cell's values scatter about the glass's.", "atoms_in_the_cell": {"La": 8, "O": 66, "Si": 7, "Y": 8, "Zr": 14}, "structure": {"method": "A learned potential's quench, last relaxed in r²SCAN+rVV10 by our DFT code.", "cubic_cell_side_angstrom": 11.165, "positions_angstrom": {"La": [[2.44, 8.06, 2.36], [1.42, 0.47, 2.82], [2.02, 7.72, 8.26], [7.32, 2.48, 5.12], [7.25, 9.48, 6.46], [0.23, 2.6, 5.35], [7.75, 0.2, 11.15], [1.86, 3.92, 8.38]], "O": [[3.95, 4.8, 8.85], [6.9, 0.57, 6.82], [0.57, 8.21, 3.94], [0.49, 7.27, 0.88], [7.72, 0.59, 3.72], [9.88, 9.74, 7.55], [8.96, 4.98, 0.23], [2.4, 5.82, 3.45], [2.09, 2.81, 10.64], [5.68, 1.4, 1.05], [8.09, 7.03, 6.63], [4.02, 0.5, 6.48], [6.09, 5.4, 6.03], [2.72, 5.99, 0.74], [6.18, 9.8, 1.38], [9.88, 3.53, 3.28], [4.07, 3.5, 0.78], [2.32, 2.66, 3.34], [9.11, 9.59, 10.19], [10.48, 0.33, 4.18], [1.11, 5.84, 9.79], [6.35, 4.69, 0.65], [3.94, 7.39, 9.35], [2.87, 0.52, 0.65], [5.32, 2.88, 6.6], [8.36, 7.68, 1.04], [3.4, 10.45, 3.51], [5.84, 7.72, 11.0], [0.18, 1.86, 1.18], [6.55, 5.58, 9.36], [0.09, 5.05, 4.73], [8.3, 1.88, 9.4], [3.48, 1.71, 8.78], [6.92, 6.83, 4.15], [5.66, 9.75, 4.76], [9.26, 10.49, 1.98], [11.08, 7.27, 6.48], [2.45, 6.09, 6.67], [1.84, 0.9, 5.26], [9.52, 6.2, 3.0], [5.21, 1.96, 3.82], [0.49, 9.14, 9.52], [4.76, 9.09, 7.21], [5.47, 0.1, 9.71], [8.62, 4.42, 8.49], [0.98, 9.75, 1.47], [5.89, 2.94, 9.27], [4.5, 4.5, 3.06], [0.66, 4.64, 1.16], [10.92, 4.38, 7.36], [9.78, 7.42, 8.9], [2.98, 9.98, 9.15], [2.49, 3.39, 6.11], [10.71, 2.98, 10.19], [3.74, 9.04, 0.54], [0.83, 0.56, 10.05], [8.98, 9.47, 4.44], [9.26, 2.3, 6.32], [6.9, 8.87, 8.77], [1.83, 9.57, 6.53], [7.21, 4.04, 3.21], [8.24, 2.51, 0.76], [0.46, 1.87, 7.67], [8.73, 5.04, 5.28], [3.26, 7.85, 4.74], [4.99, 7.42, 2.25]], "Si": [[7.45, 6.11, 5.47], [0.71, 2.0, 10.79], [10.11, 9.09, 9.03], [1.12, 5.94, 0.23], [9.83, 5.0, 3.98], [9.07, 10.86, 3.55], [5.22, 8.55, 1.08]], "Y": [[2.02, 0.34, 7.74], [10.93, 9.46, 5.62], [4.69, 6.27, 4.26], [7.47, 6.06, 2.07], [7.89, 7.46, 10.13], [5.55, 11.06, 3.04], [4.62, 5.77, 10.72], [10.12, 8.36, 2.05]], "Zr": [[3.55, 2.11, 5.17], [5.8, 3.21, 2.07], [5.44, 1.23, 7.95], [4.03, 1.75, 10.8], [9.79, 6.01, 7.42], [5.57, 4.52, 7.92], [2.64, 4.24, 2.16], [1.4, 6.58, 5.11], [3.76, 9.7, 5.48], [9.96, 3.5, 1.18], [1.87, 10.15, 10.85], [4.96, 9.11, 9.22], [9.75, 2.64, 8.21], [7.63, 3.79, 10.27]]}}, "density": {"method": "The volume that VASP's r²SCAN+rVV10 gave after the learned potential's quench.", "known_error": "It was 4% from the measured density (root mean square) in 45 oxide glasses and dense films.", "g_per_cm3": 5.19}, "thermal_conductivity": {"method": "Calculated by the harmonic theory of Allen and Feldman, in r²SCAN+rVV10 without spin, by our plane-wave PAW DFT code. That relaxed the cell's atoms again at its volume, to 0.003 eV/Å, and found its force constants by perturbation theory, at 500 eV and Γ. They were interpolated to 4×4×4 wavevectors, with the long-ranged forces of the Born charges. A mode's diffusivity sums its couplings to the others by the heat flux, and we gave that sum's delta function a Gaussian's standard deviation of 1 meV, which is four spacings of the lower half of the modes. The modes have Bose–Einstein statistics, and the structure is frozen at every temperature. Anharmonicity, the long free paths of sound waves, any electrons' heat and a film's interfaces are left out.", "known_error": "It usually reads low, and it failed its check on films. For about 55 bulk oxide glasses at room temperature, it gave a median 0.8 of the measured value, and 0.65 to 1.1 for eight in ten. About a quarter of those were measured as diffusivities, which we multiplied by our own heat capacities. For 19 oxide and nitride films the median was 0.8 too, but that range was 0.5 to 1.6, and it predicted the changes between one laboratory's films no better than assuming none. In–Zn and In–Ga–Zn oxides read 0.45 to 0.75, and no oxide of Hf or Zr could be checked. Other temperatures are nearly unchecked, and the cold values can be much lower still, as Si₃N₄'s was at 100 K.", "at_300_k_w_per_m_k": 0.802, "along_x_y_and_z_at_300_k_w_per_m_k": [0.841, 0.738, 0.826], "by_temperature_w_per_m_k": {"100 K": 0.423, "150 K": 0.574, "200 K": 0.679, "250 K": 0.752, "300 K": 0.802, "400 K": 0.863, "500 K": 0.897, "600 K": 0.917}}, "dielectric_response": {"method": "Perturbation theory in r²SCAN+rVV10 by our DFT code, on a shifted 2×2×2 mesh, with the ions' part from the harmonic modes at Γ. One soft mode can dominate that part in a cell.", "known_error": "These weren't themselves checked against measurements. In 356 oxide cells both constants were a median 2% above those of a method in VASP, whose static constant erred by about 25% against measured oxides. That one was 1.6 to 1.8 times too high for five of nine films with much La or Zr, and only 0.4 to 0.6 of the four highest measured constants, those of Nb₂O₅, SrTa₂O₆, LaLuO₃ and a bismuth borate.", "electronic_dielectric_constant": 3.97, "static_dielectric_constant": 19.3, "mean_born_charges_e": {"La": 4.19, "O": -2.36, "Si": 3.31, "Y": 3.88, "Zr": 4.86}}, "run_times": ["r²SCAN+rVV10 relaxation, perturbation theory with a field and Allen–Feldman sums in our DFT code (103 atoms): 639 s on 16 vCPUs (AMD EPYC)."]}